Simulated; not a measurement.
{"formula": "YPtP", "space_group": "P-6m2", "property": "surface energy and work function", "of": {"face": "(0 0 0 1)", "termination": "half a plane of Y, with PtP at 1.96 Å beneath it as cut"}, "method": {"name": "r²SCAN on a slab", "program": "dft", "known_error": "In our r²SCAN tests, work functions were 0.2 eV too low on average and up to 0.7 (37 faces of 16 crystals), and five elements' mean surface energies within 21% of measurement; compounds' are untested."}, "notes": ["The surface stress is rough: in our test on one face of a metal, it went from 0.8 to 1.9 N/m with the mesh and the thickness.", "The cut leaves half of one plane on each side, and a face that ends in a whole plane can have very different values.", "The cut breaks 20.6 Y–P (3.07 Å) and 20.6 Y–Pt (3.07 Å) bonds per nm², for the two new faces together.", "The slab is bare and stoichiometric. A learned potential (PET-OMat) chose its cut and starting positions, from which r²SCAN relaxed it. A reconstruction may have been missed, and no other thickness was tried.", "The values leave out spin–orbit coupling."], "structure": {"cell": {"a": 4.101, "c": 3.92}, "sites": [["Y", "1a", 0, 0, 0], ["Pt", "1d", "1/3", "2/3", 0.5], ["P", "1f", "2/3", "1/3", 0.5]], "relaxed_in": "r²SCAN", "starting_structure": "a calculated one from the Materials Project", "slab": {"atoms": 24, "thickness_A": 15.7, "surface_cell": {"a": 4.1, "b": 7.1, "gamma": 90.0}}}, "values": {"surface_energy_J_per_m2": 1.7, "work_function_eV": 2.31, "tensile_surface_stress_averaged_over_directions_N_per_m": -0.7, "outer_atoms_move_out_from_slab_middle_A": {"Y": -0.42}}, "ground_state": {"method": "r²SCAN", "program": "dft", "energy_above_hull_meV_per_atom": 0, "magnetic_order": "none"}, "run_times": {"this_property": ["The learned potential PET-OMat, first guess at the structure, which DFT may not use (3 atoms): 8 s on 4 vCPUs (AMD EPYC).", "The learned potential PET-OMat, screening and relaxations of candidate slabs, 3 runs (at most 112 atoms): from 25 s (1 face) to 1.7 min (12 faces) on 16 vCPUs (AMD EPYC), summing to 2.6 min.", "r²SCAN relaxation in a fixed cell, 4 runs (cell with vacuum): from 14 s (12 atoms, 90 k-points, 5 steps) to 60 s (24 atoms, 54 k-points, 5 steps) on 16 vCPUs (AMD EPYC), summing to 2.2 min.", "r²SCAN single point, 5 runs: from 14 s (6 atoms, 1,904 k-points) to 68 s (24 atoms, 112 k-points, cell with vacuum) on 16 vCPUs, summing to 2.7 min.", "r²SCAN single point, 2 runs (3 atoms): 43 s (3,724 k-points) and 91 s (4,900 k-points) on 4 vCPUs (AMD EPYC).", "Together these used 2.1 vCPU-hours.", "These runs were for 4 cuts of its faces together."]}}